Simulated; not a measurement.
{"formula": "Zr3Zn2Ga4", "space_group": "C2/m", "property": "plasma frequency and Fermi velocity", "method": {"name": "r²SCAN", "program": "The DFT code and BoltzTraP2 26.3.1", "known_error": "In our tests on 28 metals, its plasma frequencies missed the measured ones by 13% in the median and were mostly too high, most of all in the magnets Fe and FeSn, at 1.7 and 2.6 times the measured."}, "notes": ["BoltzTraP2 interpolated the bands from 7677 irreducible k-points. The sums over the Fermi surface are at 300 K, without spin–orbit coupling. The plasma frequency is Drude's, unscreened. All electrons are taken to have one mean free path λ, which isn't calculated. Correlations that make electrons heavier are left out."], "structure": {"cell": {"a": 9.889, "b": 4.244, "c": 8.051, "beta": 113.88}, "sites": [["Zr", "2a", 0, 0, 0], ["Zr", "4i", 0.3384, 0, 0.3294], ["Zn", "4i", 0.3803, 0, 0.7136], ["Ga", "4i", 0.0655, 0, 0.3956], ["Ga", "4i", 0.2851, 0, 0.9482]], "relaxed_in": "r²SCAN", "starting_structure": "a calculated one from the Alexandria database"}, "values": {"plasma_frequency_eV": 3.17, "rms_fermi_velocity_1e5_m_per_s": 5.04, "resistivity_times_mean_free_path_1e-16_ohm_m2": 26.1, "lowest_plasma_frequency_eV": 2.41, "highest_plasma_frequency_eV": 4.21, "resistivity_times_mean_free_path_along_best_axis_1e-16_ohm_m2": 16.0, "resistivity_times_mean_free_path_along_worst_axis_1e-16_ohm_m2": 39.8}, "ground_state": {"method": "r²SCAN", "program": "dft", "energy_above_hull_meV_per_atom": 23, "magnetic_order": "none"}, "notes_on_the_results": {"notes": ["The plasma frequency is 4.21 eV along [101], 2.56 along b and 2.41 at 13° from [10−1], with a root mean square of 3.17. On their own k-mesh, these sums have 0.26 states per eV and atom at the Fermi level.", "The resistivity times λ is 16.0 × 10⁻¹⁶ Ω m² along [101], 36.3 along b and 39.8 at 13° from [10−1], with a harmonic mean of 26.1."]}, "run_times": {"this_property": ["r²SCAN single point with band energies, 12 runs (9 atoms, 288 k-points): from 8 s (bands at 134 k-points) to 47 s (bands at 2,559 k-points) on 16 vCPUs (AMD EPYC), summing to 4.9 min.", "BoltzTraP2, band interpolation and Boltzmann transport, 4 runs (9 atoms, 4 bands): from 4 s (134 irreducible k-points) to 54 s (2,921 irreducible k-points) on 4 vCPUs (AMD EPYC), summing to 70 s.", "BoltzTraP2, band interpolation and Boltzmann transport (9 atoms, 4 bands, 7,677 irreducible k-points): 2.2 min on 32 vCPUs (AMD EPYC).", "Together these used 2.5 vCPU-hours."]}}